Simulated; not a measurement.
{"formula": "Mg2FeNbO6", "space_group": "R3", "property": "surface energy and band edges", "of": {"face": "(1 0 -1 1)", "terminations": ["O, with Mg at 0.33 Å, O at 0.71 Å and Nb at 1.21 Å beneath it as cut", "O, with Fe at 0.43 Å beneath it as cut"]}, "method": {"name": "r²SCAN+U (U = 2.5 eV on Fe) on a slab", "program": "dft"}, "notes": ["The cut breaks 12.0 Mg–O (2.06 to 2.18 Å), 8.0 Fe–O (1.93 to 2.19 Å) and 4.0 Nb–O (2.10 Å) bonds per nm², for the two new faces together.", "The slab's two sides differ, so its energy and stress are their means, and any pair of numbers is in the order of the terminations.", "With a U, the d or f electrons at a face may have several states, and no other was sought.", "The slab is bare and stoichiometric. A learned potential (PET-OMat) chose its cut.", "The remaining notes are on the crystal's structure and ground state.", "In our tests on oxides, the gap in r²SCAN with a U missed measured ones by 0.5 eV on average, and was about as often too wide as too narrow.", "r²SCAN+U can choose the wrong magnetic order, or give one to a crystal that really has none."], "caution": "Some of these results are doubtful; see the notes after them.", "values": {"mean_surface_energy_J_per_m2": null, "ionisation_energy_eV": null, "electron_affinity_eV": null}, "structure": {"cell": {"a": 5.14, "c": 13.893}, "sites": [["Mg", "3a", 0, 0, 0], ["Mg", "3a", 0, 0, 0.4965], ["Fe", "3a", 0, 0, 0.7126], ["Nb", "3a", 0, 0, 0.2086], ["O", "9b", 0.0366, 0.3481, 0.2705], ["O", "9b", 0.0411, 0.6827, 0.7724]], "relaxed_in": "r²SCAN+U (U = 2.5 eV on Fe)", "starting_structure": "a calculated one from the Alexandria database", "slab": {"atoms": 100, "thickness_A": 21.2, "surface_cell": {"a": 5.14, "b": 9.73, "gamma": 90.0}}}, "ground_state": {"method": "r²SCAN+U", "program": "dft", "energy_above_hull_meV_per_atom": 33, "magnetic_order": "antiferromagnetic"}, "notes_on_the_results": {"notes": ["As cut, the slab has an electric field inside, from a polar cut or from charge that passes between its sides, and it wasn't relaxed. Another termination of this face needn't have one. Such a field tilts a slab's levels, and makes its energy depend on its thickness. So its figures are unreliable, and none is given as a value."], "on_the_method": {"known_error": "None applies, since it gives no value."}}, "run_times": {"this_property": ["The learned potential PET-OMat, first guess at the structure, which DFT may not use (20 atoms): 8 s on 4 vCPUs (AMD EPYC).", "The learned potential PET-OMat, screening and relaxations of candidate slabs, 8 runs: from 9 s (at most 96 atoms) to 8.7 min (at most 200 atoms, 7 faces) on 16 vCPUs (AMD EPYC), summing to 25 min.", "r²SCAN+U single point, 21 runs (spin-polarised): from 8 s (20 atoms, 90 k-points) to 23 min (100 atoms, 55 k-points, cell with vacuum) on 16 vCPUs, summing to 94 min.", "r²SCAN+U single point, 3 runs (20 atoms, spin-polarised): from 28 s (48 k-points) to 74 s (56 k-points) on 4 vCPUs (Intel Xeon), summing to 2.4 min.", "r²SCAN+U single point (160 atoms, 44 k-points, spin-polarised, cell with vacuum): 27 min on 32 vCPUs (Intel Xeon).", "r²SCAN+U relaxation in a fixed cell, 2 runs (4 k-points, spin-polarised, cell with vacuum): 2.3 min (80 atoms, 6 steps) and 2.7 min (120 atoms, 8 steps) on 16 vCPUs (Intel Xeon).", "r²SCAN+U single point with band energies (120 atoms, 9 k-points, bands at 17 k-points, spin-polarised, cell with vacuum): 7.3 min on 16 vCPUs (Intel Xeon).", "r²SCAN+U single point with band energies (20 atoms, 32 k-points, bands at 1 k-point, spin-polarised): 12 s on 4 vCPUs (Intel Xeon).", "HSE06 single point with band energies (20 atoms, 32 k-points, bands at 5 k-points, spin-polarised): 2.1 min on 16 vCPUs (AMD EPYC).", "HSE06 single point (80 atoms, 4 k-points, spin-polarised, cell with vacuum): 7.2 min on 16 vCPUs (Intel Xeon).", "Together these used 52 vCPU-hours.", "These runs were for 7 cuts of its faces together."]}}